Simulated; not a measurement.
{"formula": "MnPt2Au", "space_group": "P4/mmm", "property": "Bader charges", "method": {"name": "r²SCAN, with Bader's analysis of the density", "program": "our DFT code", "known_error": "In our tests on over 100 crystals, our DFT code's and VASP's mean charges of an element differed by 0.01 e in the median, and by about 0.3 e at most, in perchlorates, where our DFT code's match a calculation with all the electrons."}, "notes": ["A Bader charge is not an oxidation state: in a salt it's usually smaller, and in an alloy it also counts how the atoms share the space.", "Our own script averages the atoms' charges, and gives any maximum of the density on a bond between two like atoms of a non-metal or metalloid to those atoms.", "Electrons between the atoms, as in an electride, count as an atom's unless the density has a maximum there.", "The values leave out spin–orbit coupling.", "The remaining notes are on the crystal's structure and ground state.", "r²SCAN can give a metal moments that are too large, or that the real one lacks, and can choose the wrong order."], "caution": "The crystal's structure or ground state is in some doubt; see the notes after the results.", "values": {"mean_charges_e": {"Mn": 1.12, "Pt": -0.43, "Au": -0.27}, "mean_basin_volumes_Å3": {"Mn": 10.0, "Pt": 17.6, "Au": 17.0}}, "structure": {"cell": {"a": 3.978, "c": 3.934}, "sites": [["Mn", "1a", 0, 0, 0], ["Pt", "2e", 0, 0.5, 0.5], ["Au", "1c", 0.5, 0.5, 0]], "relaxed_in": "r²SCAN", "starting_structure": "a calculated one from the Alexandria database"}, "ground_state": {"method": "r²SCAN", "program": "our DFT code", "energy_above_hull_meV_per_atom": 38, "magnetic_order": "ferromagnetic", "kind_of_order_is_decided_in_this_method": false}, "notes_on_the_results": {"notes": ["The remaining notes are on the crystal's structure and ground state.", "The magnetic order is undecided, since the lowest states are too close to rank with confidence."]}, "run_times": {"this_property": ["Our DFT code, r²SCAN single point with Bader charges (4 atoms, 3,528 k-points, spin-polarised): 70 s on 4 vCPUs (AMD EPYC)."]}}